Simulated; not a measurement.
{"property": "XPS core-level shifts at a defect", "host": "zinc-blende GaAs", "formula": "GaAs", "space_group": "F-43m", "defect": "Te on a site of As next to an interstitial H", "symbol": "Te_As–H_i(0)", "charge": 0, "series": ["Core-level shifts of Te in zinc-blende GaAs", "Core-level shifts of the host's atoms around a guest on a site of As next to an interstitial H in zinc-blende GaAs"], "method": "Every value is calculated by DFT, and not measured, in the plane-wave PAW program VASP 6.6.1. The cell has 216 sites, on a lattice from r²SCAN in our DFT code, with one mean-value k-point, a cutoff of 410 eV, a finer grid for the density than usual and the PAW files As_GW, Ga_GW, H and Te_GW. The Ga that gets a hole has Ga_d_GW instead, whose d shell is in the valence, both with the hole and without, but not in the relaxation or the table of atoms. The start is the lowest state of this charge in an earlier search of many sites, shapes and spins, in r²SCAN and HSE06. Its relaxation is in the meta-GGA r²SCAN, as a closed shell. That state's bonds, charges and core levels are used to choose at most three atoms, within 5.5 Å of the defect. On that structure, r²SCAN, the screened hybrid HSE06 and the GGA PBEsol give each one's binding energy as the difference of two total energies (ΔSCF), without and with a whole core hole. Its electron leaves the cell, the valence electrons relax, and the atoms and the other core electrons are held. The hole has no spin, and there is no spin–orbit coupling. Such an energy holds a constant of the PAW file, so only its shift is given, from a reference in the same supercell. Our own code aligns each cell with the perfect one by its far atoms' core levels, and takes out the potential of a charged defect's images, as Kumagai and Oba's point charges (Phys. Rev. B 89, 195205) in the crystal's calculated static permittivity. Bader charges are from critic2, with the smooth valence density summed in the whole density's basins, so they can differ from all-electron ones. The warm-ups start from neutral atoms' density, which in a charged cell draws a harmless warning from VASP's mixer (BRMIX).", "definitions": "A positive shift is to a higher binding energy. It's that between two peaks of one sample, with one Fermi level, in the limit of few defects. A defect that moves the Fermi level also moves all the peaks together, which isn't counted. A charged defect's own potential is counted, with no screening by free carriers or by a nearby defect of the other sign. The initial-state part is from the Kohn–Sham core level in the ground state, and the screening part is the rest, which is negative where the electrons screen the hole better than at the reference. The final state is the one that an SCF with a closed shell reached, and there are no satellites, widths or intensities. Few atoms lie beside a dilute defect, so a shift doesn't show that its peak could be seen. A small v is a vacancy.", "lab_check": "This method missed its lab check, whose mark was a mean miss of 25%. On 36 shifts of a host's atom with one or two known bonds changed, r²SCAN's mean miss was 0.63 eV, or 56% of the measured shifts' mean size (59% in HSE06 and 52% in PBEsol). Of the 34 that were measured at 0.3 eV or more, it gave 33 the right sign and 1 almost no shift, but it gave the smaller shift of Si–H in silicon the wrong sign. All are lines of O, C, Si, Ge or As, so no metal's line was checked, and none was measured at a lone defect in a bulk crystal. They are of the same bond at a surface, at an interface or in a film, where its strain, screening and charge differ. Our shift was too large in 13 of the 14 where our defect was charged (mostly O–H), and too small in 15 of the 22 where it was neutral. On 6 shifts between two forms of a guest, mostly in heavily doped or implanted samples, r²SCAN's mean miss was 2.55 eV (89%), with every sign right. Most of that miss is from two shifts in SiO₂ between forms of opposite charge, which it made about 2.5 times too large.", "known_error": "In our tests in r²SCAN, a cell about twice as large moved 35 shifts at 16 charged defects by a mean 0.02 eV (1.5% of their mean size) and at most 0.08, and 12 shifts at 6 neutral ones by a mean 0.04 eV (6%) and at most 0.15, at a deep defect in silicon. A cutoff of 600 eV with harder PAW files for the light elements moved 20 shifts by a mean 0.01 eV (0.7%). Like atoms' core levels in the perfect cells differ by up to 0.04 eV, and mostly by under 0.01, so a shift of under 0.1 eV means little. Searching 61 defects again, with three times the random moves, found a lower state at 7 of their 183 stable charges (4%).", "notes": ["H has no core level.", "With one k-point, atoms that should be alike beside a deep defect in silicon can differ in their places and shifts, and the most shifted of them is the one given. This host's narrow gap probably gives it the same error.", "This PAW file for As freezes the shallow 3d shell that holds the hole, which can put its shifts off, above all beside O or F. "], "lines": [{"line": "Te 3d", "atom": "Te1", "which": "the defect's own Te", "neighbours_in_r²SCAN": "4 Ga at 2.64 to 3.20 Å", "Bader_charge_in_r²SCAN_e": -0.47, "against": "the line of Te_As(+1) in the same crystal", "shift_eV": {"r²SCAN": -0.65, "HSE06": -0.65, "PBEsol": -0.6}, "agreement_between_methods": "The three methods agree on the sign. They span 0.05 eV, or 8% of their mean size.", "parts_in_r²SCAN_eV": {"initial_state": -0.67, "screening": 0.02}, "alignment_and_images_included_in_r²SCAN_eV": -0.17, "reference_sites_in_r²SCAN": [{"neighbours": "4 Ga at 2.68 Å", "Bader_charge_e": -0.49}]}, {"line": "Ga 2p", "atom": "Ga3", "which": "the Ga whose bonds the defect changes most, or one of several such, which is on or near a site of its own, 1.6 Å from the nearest part of the defect", "neighbours_in_r²SCAN": "1 H at 1.62 Å and 3 As at 2.43 Å", "Bader_charge_in_r²SCAN_e": 0.74, "against": "the line of Ga in the perfect crystal", "shift_eV": {"r²SCAN": -0.45, "HSE06": -0.47, "PBEsol": -0.43}, "agreement_between_methods": "The three methods agree on the sign. They span 0.04 eV, or 9% of their mean size.", "parts_in_r²SCAN_eV": {"initial_state": -0.43, "screening": -0.02}, "alignment_and_images_included_in_r²SCAN_eV": 0.03, "reference_sites_in_r²SCAN": [{"neighbours": "4 As at 2.45 Å", "Bader_charge_e": 0.67}]}, {"line": "As 3d", "atom": "As13", "which": "of the As at and around the defect, the one with the largest initial-state shift, which is on or near a site of its own, 3.0 Å from the nearest part of the defect", "neighbours_in_r²SCAN": "4 Ga at 2.43 to 2.46 Å", "Bader_charge_in_r²SCAN_e": -0.67, "against": "the line of As in the perfect crystal", "shift_eV": {"r²SCAN": -0.15, "HSE06": -0.15, "PBEsol": -0.13}, "agreement_between_methods": "The three methods agree on the sign. They span 0.02 eV, or 14% of their mean size.", "parts_in_r²SCAN_eV": {"initial_state": -0.15, "screening": 0.0}, "alignment_and_images_included_in_r²SCAN_eV": 0.03, "reference_sites_in_r²SCAN": [{"neighbours": "4 Ga at 2.45 Å", "Bader_charge_e": -0.67}]}], "structure_in_r²SCAN": {"shape": "One Te lies on a 4-fold site of As, with 4 Ga at 2.64 to 3.20 Å. One H lies between the sites, with 1 Ga at 1.62 Å. Those two atoms are 4.82 Å apart.", "largest_force_eV_per_Å": 0.03, "triplet_above_the_closed_shell_at_this_structure_and_k_point_eV": 1.55, "references": {"Te_As(+1)": "One Te lies on a 4-fold site of As, with 4 Ga at 2.68 Å."}, "primitive_cell_Å": ["2.8340 -2.8341 0.0000", "-2.8340 0.0000 -2.8340", "2.8340 2.8341 0.0000"], "supercell_matrix": [[3, 6, 3], [3, 0, 3], [3, 0, -3]], "nearest_image_Å": 17}, "run_times": ["r²SCAN relaxation in VASP, with core levels and a triplet's single point, 2 runs (216 to 217 atoms): 887 to 1,522 s each on 16 vCPUs (AMD EPYC).", "r²SCAN relaxation of the perfect cell in VASP, with core levels (216 atoms): 655 s on 16 vCPUs (AMD EPYC).", "r²SCAN single point in VASP, and its Bader charges in critic2, 3 runs (216 to 217 atoms): 630 to 1,006 s each on 16 vCPUs (AMD EPYC, Intel Xeon).", "r²SCAN single points without a core hole and with each, in VASP, from a semilocal warm-up, 5 runs (216 to 217 atoms): 721 to 1,399 s each on 16 vCPUs (AMD EPYC, Intel Xeon).", "HSE06 single point without a core hole, in VASP, from a semilocal warm-up, 5 runs (216 to 217 atoms): 1,531 to 2,547 s each on 16 vCPUs (AMD EPYC, Intel Xeon).", "HSE06 single point with a core hole, in VASP, from a semilocal warm-up, 6 runs (216 to 217 atoms): 1,613 to 2,637 s each on 16 vCPUs (AMD EPYC, Intel Xeon).", "PBEsol single points without a core hole and with each, in VASP, from a semilocal warm-up, 5 runs (216 to 217 atoms): 411 to 654 s each on 16 vCPUs (AMD EPYC, Intel Xeon).", "PBEsol single point without a core hole, in VASP, from a semilocal warm-up (216 atoms): 140 s on 16 vCPUs (Intel Xeon)."]}